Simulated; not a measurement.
{"formula": "K2MgH4", "space_group": "I4/mmm", "property": "point defect", "of": {"defect": "Mn on Mg's site"}, "method": {"name": "r²SCAN supercell at one k-point, searched from several starting structures in PBEsol, corrected for its size, and set against HSE06's band edges", "program": "VASP 6.6.1, with our DFT code for the band edges and the permittivity, and pydefect 0.10.1 for the correction", "known_error": "Twenty-nine levels of Ti to Cu, nearly all in tetrahedral semiconductors, were 0.2 eV from measured ones on average, but both in gaps of over 3.5 eV were 0.8 too high; formation energies were 0.5 eV off for Schottky and Frenkel pairs, nearly all in halides, and a like calculation of neutral oxygen vacancies was 0.8 eV off."}, "notes": ["Charges from +3 to −3 were calculated, in a supercell of 63 atoms whose images lie 10.9 Å apart. There, at one mean-value k-point, away from Γ, VASP relaxed 42 defect structures with PBEsol, and then, with r²SCAN, the best at each charge that the defect held. A relaxation stops, often at its first step in the second functional, once it is predicted to gain under 4 meV more in the first or 8 meV in the second, and that gain is counted. One that runs out of steps may have up to 50 meV left. The size correction (after Kumagai and Oba) uses a static permittivity of 6.4 to 7.6 by axis.", "The remaining notes are on the crystal's structure and ground state.", "The gap in r²SCAN is typically 20 to 30% too narrow, by our tests."], "caution": "Some of these results are doubtful; see the notes after them.", "values": {"host_band_gap_eV": 4.51, "stable_charges": [3, 1, 0, -1], "transition_levels": [{"charges": "+3/+1", "above_valence_band_eV": 0.82, "below_conduction_band_eV": 3.69}, {"charges": "+1/0", "above_valence_band_eV": 1.85, "below_conduction_band_eV": 2.66}, {"charges": "0/-1", "above_valence_band_eV": 4.48, "below_conduction_band_eV": 0.03}], "formation_energy_with_fermi_level_at_valence_band_top_eV": {"+3": -2.54, "+2": -1.46, "+1": -0.89, "0": 0.96, "-1": 5.44, "-2": 10.75}, "formation_energy_with_fermi_level_in_mid_gap_eV": 0.96, "growth_for_these_energies": {"chemical_potentials_from_elements_at_0_K_eV": {"Mn": -0.02, "Mg": 0.0}, "in_equilibrium_with": ["elemental K", "elemental Mg", "solid MgMn (structure by analogy)"]}, "unpaired_electrons": {"+3": 2, "+1": null, "0": 5, "-1": 4}, "capture_of_a_carrier": {"charge_before": 3, "captures": "electron", "zero_phonon_line_eV": 3.43, "relaxation_energy_eV": 0.74, "mean_phonon_energy_meV": 115, "huang_rhys_factor": 6.4, "classical_barrier_to_nonradiative_capture_eV": 2.46, "emission_peak_if_radiative_eV": 2.69, "emission_width_at_300_K_eV": 0.69}}, "structure": {"cell": {"a": 4.009, "c": 13.529}, "sites": [["K", "4e", 0, 0, 0.3558], ["Mg", "2a", 0, 0, 0], ["H", "4c", 0, 0.5, 0], ["H", "4e", 0, 0, 0.1479]], "relaxed_in": "r²SCAN", "starting_structure": "a measured one, of the deuterated compound, from the Crystallography Open Database"}, "ground_state": {"method": "r²SCAN", "program": "our DFT code", "energy_above_hull_meV_per_atom": 0, "magnetic_order": "none"}, "notes_on_the_results": {"notes": ["Aligned by the mean electrostatic potential, HSE06's valence-band top lies 0.38 eV below r²SCAN's, and its conduction-band bottom 0.13 eV above r²SCAN's, whose gap is 4.00 eV with the supercell's settings. Unless it is said below, a deep level stays put while those edges move, so its depth changes by that edge's shift.", "The level (+3/+1) takes more than one electron at once (negative U), and there the charge +2 lies 0.26 eV higher.", "At a charge of +3, with two unpaired electrons and 90% of the atoms' spin on one Mn, it has 7 H at 1.57 to 1.66 Å, where Mg had 6 H at 2.00 Å, and lies 0.4 Å off the site, and one H atom has moved 2.5 Å towards the defect's site. At a charge of +1, with two unpaired electrons and 95% of the atoms' spin on one Mn, it has 6 H at 1.70 Å, where Mg had 6 H at 2.00 Å. At a charge of 0, with five unpaired electrons and 96% of the atoms' spin on one Mn, it has 6 H at 1.93 to 1.96 Å, where Mg had 6 H at 2.00 Å. At a charge of −1, with four unpaired electrons and 95% of the atoms' spin on one Mn, it has 6 H at 2.00 Å, where Mg had 6 H at 2.00 Å.", "By these energies the crystal can't form from H₂ at 1000 K and 1 bar (−0.71 eV for H), so the growth that needs the least of that gas is taken, whether or not it is the best.", "At a charge of +3 the defect can capture an electron from the conduction-band bottom, which frees 3.43 eV. The atoms then move, by 1.9 amu^½ Å in mass-weighted distance, and give 0.74 eV to phonons, so the emission peaks at 2.69 eV. Of that relaxation, 0.42 eV is the correction for the cell's size, mostly for the ions' polarisation beyond it. The motion and its forces are only those within the cell. By the forces that set off that motion, the phonons' mean energy is 115 meV, and so the Huang–Rhys factor is 6.4. That makes the band 0.69 eV wide at half its height in the cold, and 0.69 eV at 300 K. The two states' parabolas cross 2.5 eV up, which is the classical barrier to capture without light. Any error in HSE06's gap passes into these energies. This capture is at the level (+3/+2), 1.08 eV above the valence-band top and 3.43 eV below the conduction-band bottom. That isn't among the levels above, since the state at a charge of +2 misses being stable by 0.26 eV where it comes nearest. In that state, with one unpaired electron and 90% of the atoms' spin on one Mn, it has 7 H at 1.57 to 1.71 Å, where Mg had 6 H at 2.00 Å, and lies 0.4 Å off the site, and one H atom has moved 2.5 Å towards the defect's site. Stiff modes rule the phonons' mean energy, so the Huang–Rhys factor is a lower bound. This isn't the light of a transition within Mn's own d or f shells, which wasn't calculated. In our tests in GaN, this method's emission peaks were 0.15 to 0.9 eV too low.", "Where Mn has a partly filled d or f shell, its levels are less sure, since r²SCAN misplaces such a shell. The spin isn't settled, since with four unpaired electrons the charge of +1 lies only about 0.01 eV higher than with two.", "Elemental Mn is taken as antiferromagnetic, body-centred cubic δ-Mn. That came out below α-Mn, the real form at room temperature, in the collinear magnetic orders that we calculated. With the Fermi level less than 0.89 eV above the valence-band top its energy is below zero, so it would form until it had pushed the Fermi level back.", "At a charge of −2, where it isn't stable, the last carriers may be the band's own, which only so small a cell holds near the defect. The size correction reaches 2.4 eV, so the energy at a charge of +3 is less sure. The level (0/−1) lies inside r²SCAN's own conduction band, and would leave the gap if it moved with that edge to HSE06's. The level (0/−1) lies so near the conduction-band bottom that the charge −1 may not be stable. Only the nearest neighbours are listed, so longer bonds may be left out. HSE06 often makes so wide a gap too narrow, by a few tenths of an eV or, in the widest, by over 2 eV, so levels may lie further from one edge or both than is given, and one just inside the true gap may be missed. The edges' error also passes into the formation energies of charged states, and of those with a shallow or localised carrier."]}, "run_times": {"this_property": ["Our DFT code, r²SCAN single point (7 atoms, 100 k-points): 4 s on 4 vCPUs (AMD EPYC).", "Our DFT code, HSE06 single point with band energies (7 atoms, 75 k-points, bands at 5 k-points): 17 s on 16 vCPUs (AMD EPYC).", "Our DFT code, r²SCAN single point with band energies (7 atoms, 147 k-points, bands at 4 k-points): 4 s on 4 vCPUs (AMD EPYC).", "Our DFT code, r²SCAN DFPT Γ-point phonons, permittivity and Born charges with their ground state (7 atoms, 100 k-points, further k-points of its own for the field's response): 17 s on 4 vCPUs (AMD EPYC).", "pydefect, finite-size charge corrections, 46 runs: 2 to 4 s each on 4 vCPUs, summing to 1.9 min.", "Its runs, timed or not, include those on the perfect crystal, and any on an element, but not those behind its hull of competing phases."]}}